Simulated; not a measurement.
{"formula": "KMn2VCl8", "space_group": "C2/m", "property": "magnetic ground state among collinear orders", "method": {"name": "r²SCAN+U+rVV10 (U = 1.7 eV on Mn and 1 eV on V)", "program": "dft", "known_error": "On oxides and halides with a U in our tests, it told rightly whether a magnet has a net moment or is an antiferromagnet in 158 of 184, missed measured ordered moments by 0.3 μB on average, and gave an order to 10 of 11 that really have none. Its competing phases and elements may have used any of our builds. Put on one zero, their energies agreed within 0.13 meV per atom in nine of ten, but about one magnetic run in fifty ended in another state."}, "notes": ["The moments are spins alone, and a site's is that within a sphere whose radius is about 0.4 of its atom's shortest bond.", "A label such as Cl1 counts that element's sites, in the structure's order.", "In our tests on five chlorides and bromides, the gap in r²SCAN with a U was up to 1.5 eV too narrow."], "caution": "Some of these results are doubtful; see the notes after them.", "values": {"magnetic_order": "antiferromagnetic", "kind_of_order_is_decided_in_this_method": true, "net_moment_μB_per_formula_unit": 0.0, "site_moments_μB": {"Mn": [4.39, -4.39], "V": [1.74, -1.74], "Cl1": [0.04, -0.04], "Cl2": [0.05, -0.05]}, "list_of_orders": [{"order": "the ground state's order (spins opposed in none of the Mn–Mn pairs at 3.84 Å, all of the Mn–V pairs at 4.27 Å and half at 4.58 Å)", "energy_meV_per_magnetic_atom": -2.9}, {"order": "Mn opposed to V (spins opposed in none of the Mn–Mn pairs at 3.84 Å, all of the Mn–V pairs at 4.27 Å and all at 4.58 Å)", "energy_meV_per_magnetic_atom": -2.4}, {"order": "spins opposed in none of the Mn–Mn pairs at 3.84 Å, all of the Mn–V pairs at 4.27 Å and none at 4.58 Å", "energy_meV_per_magnetic_atom": -2.1}, {"order": "parallel spins", "energy_meV_per_magnetic_atom": 0}]}, "structure": {"cell": {"a": 9.395, "b": 7.726, "c": 8.502, "beta": 103.15}, "sites": [["K", "2a", 0, 0, 0], ["Mn", "4i", 0.4436, 0, 0.7685], ["V", "2c", 0, 0, 0.5], ["Cl", "4i", 0.2537, 0, 0.5111], ["Cl", "4i", 0.3254, 0, 0.9908], ["Cl", "8j", 0.0383, 0.2173, 0.7092]], "relaxed_in": "r²SCAN+U+rVV10 (U = 1.7 eV on Mn and 1 eV on V)", "starting_structure": "a calculated one from the Alexandria database"}, "ground_state": {"method": "r²SCAN+U+rVV10", "program": "dft", "energy_above_hull_meV_per_atom": 83}, "notes_on_the_results": {"notes": ["By their coarse meshes of k-points, the list's energies can be several meV off.", "Spins are parallel out to 3.84 Å, and opposed in all of the Mn–V pairs at 4.27 Å and in half at 4.58 Å. The spins form alternating (1 1 −1) layers, 0.9 to 3.4 Å apart. The pairs that Cl bridges at over 140° are Mn–Cl–V at 4.58 Å (140°), half opposed.", "This is the lowest state found from 13 collinear starts. The list's distances and energies, per Mn or V atom, are from rougher runs with fewer k-points, on the structure relaxed from parallel spins. With the full k-points, and relaxed only where that promised a gain, this state lies 2.9 meV per Mn or V atom below parallel spins. Relaxing this order promised next to no gain, so its structure is the one to which the parallel start relaxed. The list leaves out further states, from −1.9 up.", "The electrons with a U may settle in several states, and this is the lowest that a search found in this cell."]}}